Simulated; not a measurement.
{"formula": "HgZnO2", "space_group": "I-42d", "property": "optical response and colour of a metal", "method": {"name": "r²SCAN", "program": "dft", "known_error": "In our tests on 21 metals, its reflectance near 633 nm missed the measured one by 4 percentage points in the median, but by 19 to 28 in copper, TiN and AuAl₂, and in an earlier test by 38 in VN."}, "notes": ["The spectrum is that of independent particles, without local fields or spin–orbit coupling. The free electrons' damping isn't calculated, but taken as 0.1 eV. The transitions between bands are smeared by 0.1 eV, and their lifetimes, which would smooth peaks and dips, are left out.", "A reflectance is a flat surface's at normal incidence, and the colour is that of its mirror reflection in daylight. They and ε are means over polarisations. The film is free-standing and has that mean ε, and the sunlight is AM1.5G. The sphere is far smaller than the wavelength, and a value for a range is a mean over photon energy."], "caution": "Some of these results are doubtful; see the notes after them.", "values": {"unscreened_plasma_energy_of_free_electrons_eV": null, "polarisation_of_plasmon_and_onset": "none, as they are those of the mean ε", "lowest_plasmon_eV": null, "interband_onset_eV": null, "reflectance_percent": {"450 nm": 16, "550 nm": 16, "633 nm": 17, "650 nm": 17}, "permittivity_at_633_nm": {"ε1": 4.3, "ε2": 2.8}, "interband_ε2": {"0.5 eV": 6.2, "0.75 eV": 5.1, "1 eV": 4.4, "1.25 eV": 3.7, "1.5 eV": 3.3, "2 eV": 2.8, "3 eV": 2.6, "5 eV": 1.4}, "colour_CIELAB": {"L*": 47, "a*": 1, "b*": 1, "C*": 1}, "sunlight_absorbed_by_an_opaque_piece_percent": 81, "daylight_through_a_10_nm_film_percent": 74, "width_of_hyperbolic_range_eV": 0.0, "absorption_of_a_small_sphere_in_water_um2_per_um3": {"400 to 700 nm": 10, "700 to 1350 nm": 6.4}, "mean_interband_ε2_from_800_to_2500_nm": 4.4}, "structure": {"cell": {"a": 4.999, "c": 9.194}, "sites": [["Hg", "4a", 0, 0, 0], ["Zn", "4b", 0, 0, 0.5], ["O", "8d", 0.3032, 0.25, 0.125]], "relaxed_in": "r²SCAN", "starting_structure": "a calculated one from the Alexandria database"}, "ground_state": {"method": "r²SCAN", "program": "dft", "energy_above_hull_meV_per_atom": 97, "magnetic_order": "none"}, "notes_on_the_results": {"notes": ["In this method it is a semimetal, whose few free carriers depend on how the Fermi level is smeared. Their plasma energy comes out about 0.2 eV (0.2 across c and 0.3 along c), which is too rough to count as a value, and the plasmon gets none either.", "Up to 8 eV, the mean ε₂ of the transitions between bands has a local peak of 3.1 at 3.7 eV. It is already over 1 at 0.3 eV, the lowest energy that is looked at, so no onset is given.", "At 633 nm, depending on the polarisation, it reflects 18% across c and 16% along c, a contrast of 2 points.", "Between 0.5 and 5 eV, a small sphere of it in water absorbs with its most prominent peak at 4.40 eV, where its cross-section for each volume is 24 μm² per μm³ and ε is 2.6 + 2.6i for the polarisation that absorbs most. The sphere's plasmon needs ε₁ near −3.5 and a small ε₂.", "The remaining notes are on the crystal's structure and ground state.", "Another structure of this formula, one built by analogy with a form of HgCdO₂, in space group R-3m, lies 39 meV per atom below the crystal.", "The ground state's bands, in r²SCAN, touch or overlap only slightly, and that functional can close a real gap."]}, "run_times": {"this_property": ["r²SCAN single point with independent-particle optics (8 atoms, 600 k-points, 36 empty bands): 22 min on 4 vCPUs (AMD EPYC)."]}}